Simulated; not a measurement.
{"formula": "Cu2HgSiSe2S2", "space_group": "C2", "property": "spin–orbit splittings at the band edges", "method": {"name": "r²SCAN with spin–orbit coupling", "program": "dft", "known_error": "In our tests on 11 semiconductors with no atom heavier than tellurium, r²SCAN's split-off energies were typically 5% under the measured ones (in Carrier and Wei, arXiv:cond-mat/0403409), while its gaps are usually too narrow, and its spin splittings have had only one test against measurement (Sakano et al., arXiv:1205.3005)."}, "notes": ["The bands, and so the gap, were made self-consistent with spin–orbit coupling, with no atom moved.", "Coordinates of k are in the reciprocal axes of the conventional cell.", "The remaining notes are on the crystal's structure and ground state.", "The ground state's two gaps alone don't show whether spin–orbit coupling has inverted the bands.", "r²SCAN puts Cu's and Ag's filled d levels too high, so such a compound's gap is typically 0.6 to 1.1 eV too narrow, and can close."], "caution": "Some of these results are doubtful; see the notes after them.", "values": {"r²SCAN_gap_without_the_coupling_eV": 0.44, "r²SCAN_gap_with_the_coupling_eV": 0.44, "valence_top_at": "near k = (0.07, 0, −0.03)", "conduction_bottom_at": "Γ", "valence_spin_splitting_meV": 7, "valence_spin_splitting_coefficient_α_eV_Å": 0.1, "conduction_spin_splitting_meV": 0, "conduction_spin_splitting_coefficient_α_eV_Å": 0.17}, "structure": {"cell": {"a": 11.9, "b": 5.605, "c": 5.613, "beta": 117.3}, "sites": [["Cu", "4c", 0.2502, 0, 0.2799], ["Hg", "2a", 0, 0.506, 0], ["Si", "2b", 0, 0.0208, 0.5], ["Se", "4c", 0.1362, 0.79, 0.8533], ["S", "4c", 0.1277, 0.2273, 0.4072]], "relaxed_in": "r²SCAN", "starting_structure": "a calculated one from the Open Quantum Materials Database"}, "ground_state": {"method": "r²SCAN", "program": "dft", "energy_above_hull_meV_per_atom": 21, "magnetic_order": "none"}, "notes_on_the_results": {"notes": ["r²SCAN's gap with the coupling, 0.44 eV, is well under HSE06's with spin–orbit coupling, 1.19, which can make the spin splittings many times too large.", "Without the coupling, the valence edge at Γ has three levels within 112 meV. With it, the second pair of levels there lies 68 meV lower than the first, and the third 118 meV lower. The closest fit to one threefold level has a split-off energy of 37 meV. That doesn't count as a value, since unrelated levels can fit so small an energy by chance.", "Without the coupling, the conduction edge isn't a threefold level that lies clear of the other bands, so it gets no split-off energy.", "Spins at the valence edge: the band's two branches lie 6.7 meV apart. The edge lies 0.041 Å⁻¹ from Γ, where time reversal makes them meet, and 1.4 meV higher than the band there. Near Γ they part by 2αk, with a linear coefficient α of 0.10 eV Å roughly along [0 0 1] and next to nothing across it. The spins point towards the point or away from it, in a radial pattern, one way where k lies roughly along [0 0 1] and the other way where it lies across that. Their component along any one axis makes up at most 79% of their squared length, with each direction of k weighted by its splitting squared. By the same measure, Rashba's pattern makes up 0%.", "Spins at the conduction edge: the band's two branches lie within 1 meV of each other. Near Γ they part by 2αk, with a linear coefficient α of 0.17 eV Å roughly along [1 0 3] and 0.07 across it. The spins mix Rashba's pattern with Dresselhaus's. Their component along any one axis makes up at most 75% of their squared length, with each direction of k weighted by its splitting squared. By the same measure, Rashba's pattern makes up 68%."]}, "run_times": {"this_property": ["r²SCAN+SOC single point with band energies (8 atoms, 96 k-points, with a search for the band edges over many further k-points): 32 s on 16 vCPUs (AMD EPYC)."]}}